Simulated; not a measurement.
{"formula": "Zr8Ga4CN3", "space_group": "P-3m1", "property": "electric field gradients and quadrupole couplings", "method": {"name": "r²SCAN", "program": "dft", "known_error": "In our tests on 74 crystals, 83 quadrupole couplings of various elements lay typically 10% from the measured ones, and within 25% four times in five, though small ones can be far off."}, "notes": ["The gradients are for atoms at rest. Vzz is the tensor's principal value of largest size. A coupling is the size of eQVzz/h, for the isotope's tabulated quadrupole moment Q (Stone, IAEA, INDC(NDS)-0833, 2021). A site's number counts its element's sites in the structure's order."], "values": {"sites": {"Zr1": {"Vzz_1e21_V_per_m2": 3.81, "asymmetry": 0.0, "isotope": "91Zr", "quadrupole_coupling_size_MHz": 16.2, "highest_NQR_line_MHz": 4.86}, "Zr2": {"Vzz_1e21_V_per_m2": 1.86, "asymmetry": 0.0, "isotope": "91Zr", "quadrupole_coupling_size_MHz": 7.9, "highest_NQR_line_MHz": 2.37}, "Zr3": {"Vzz_1e21_V_per_m2": 1.89, "asymmetry": 0.0, "isotope": "91Zr", "quadrupole_coupling_size_MHz": 8.05, "highest_NQR_line_MHz": 2.42}, "Zr4": {"Vzz_1e21_V_per_m2": 2.02, "asymmetry": 0.0, "isotope": "91Zr", "quadrupole_coupling_size_MHz": 8.59, "highest_NQR_line_MHz": 2.58}, "Ga1": {"Vzz_1e21_V_per_m2": -16.1, "asymmetry": 0.0, "Vzz_axis": "along c", "isotope": "69Ga", "quadrupole_coupling_size_MHz": 66.5, "highest_NQR_line_MHz": 33.2}, "Ga2": {"Vzz_1e21_V_per_m2": -16.6, "asymmetry": 0.0, "Vzz_axis": "along c", "isotope": "69Ga", "quadrupole_coupling_size_MHz": 68.7, "highest_NQR_line_MHz": 34.4}, "C": {"Vzz_1e21_V_per_m2": 0.28, "asymmetry": 0.0}, "N1": {"Vzz_1e21_V_per_m2": -0.25, "asymmetry": 0.0, "isotope": "14N", "quadrupole_coupling_size_MHz": 0.123, "highest_NQR_line_MHz": 0.092}, "N2": {"Vzz_1e21_V_per_m2": -0.25, "asymmetry": 0.0, "isotope": "14N", "quadrupole_coupling_size_MHz": 0.124, "highest_NQR_line_MHz": 0.093}}}, "structure": {"cell": {"a": 3.285, "c": 27.959}, "sites": [["Zr", "2d", "1/3", "2/3", 0.0456], ["Zr", "2d", "1/3", "2/3", 0.2067], ["Zr", "2d", "1/3", "2/3", 0.5451], ["Zr", "2d", "1/3", "2/3", 0.7035], ["Ga", "2d", "1/3", "2/3", 0.3757], ["Ga", "2d", "1/3", "2/3", 0.8733], ["C", "1a", 0, 0, 0], ["N", "1b", 0, 0, 0.5], ["N", "2c", 0, 0, 0.2511]], "relaxed_in": "r²SCAN", "starting_structure": "a calculated one, made by putting other elements into a structure from the Materials Project or the Crystallography Open Database and relaxing it with the learned potential PET-OMat"}, "ground_state": {"method": "r²SCAN", "program": "dft", "energy_above_hull_meV_per_atom": 75, "magnetic_order": "none"}, "notes_on_the_results": {"notes": ["By Löwdin's projections, Ga1's p orbital along the axis of Vzz holds 1.06 electrons, and the two across it 0.64 each on average; Ga2's p orbital along the axis of Vzz holds 1.06 electrons, and the two across it 0.63 each on average. These counts move charge from anions to cations, so they compare only between sites with like neighbours, and to about 0.03 electron. In our tests such counts followed large changes of a gradient, but not always those of about 10%.", "At Zr1, Zr2, Zr3, Zr4, C, N1 and N2, a coarser mesh of k-points may change the gradient by up to a quarter, or by 0.04 × 10²¹ V/m² where it is small."]}, "run_times": {"this_property": ["r²SCAN single point with electric field gradients, 2 runs (16 atoms): 11 s (900 k-points) and 13 s (441 k-points) on 16 vCPUs (AMD EPYC).", "r²SCAN single point (16 atoms, 441 k-points): 12 s on 16 vCPUs (AMD EPYC).", "Together these used 9.6 vCPU-minutes."]}}